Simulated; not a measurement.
{"material": "amorphous Ge₂₇Se₇₃", "family": "selector and phase-change alloys", "design": {"base": "Se", "second": "Ge", "second_percent": 27, "third": null, "third_percent": 0, "fourth": null, "fourth_percent": 0}, "nominal_atomic_percent": {"Ge": 27.0, "Se": 73.0}, "method": "One cell of this glass, which learned potentials quenched from the melt and DFT then relaxed. One cell's values scatter about the glass's. The melts were cooled under a load, which was chosen to bring six trial glasses near their measured densities. So fast a quench leaves more disorder than a real glass has, and the composition may really crystallise or unmix. VASP then calculated the cells in r²SCAN+rVV10 at one k-point, without spin. A cell counts as relaxed if no force is over 0.15 eV/Å. A learned potential proposes how the ions follow a strain or a field, and directions in which it slides are pinned. That can leave one cell's modulus a fifth too high. The moduli are Voigt's averages, an upper bound. Neighbours are counted within 0.4 Å of the sum of their covalent radii but not across four-membered rings, and their means are over the atoms. The mean bond length averages each kind of bond's median. The formation energy is from the elements' crystals and molecules, whose runs had their own cutoff and k-meshes, with no correction. The electrons' responses are plain r²SCAN's. The spectrum is of independent electrons on a finer mesh, with the empty bands raised by HSE06's shift. Tauc's line is fitted where α is 100,000 to 400,000 per cm. The index is at 1550 nm, from that spectrum alone. The index leaves out the defects' absorption, below the Tauc gap or under 0.25 eV in r²SCAN. A nearly gapless cell's index can be a fifth from the others'.", "check_against_measurements": {"summary": "Against measurements on chalcogenide films and glasses, this method's mean error, and its root-mean-square error in a change, were: density 3% low and 4% (32 cases, and 1 with no value); Young's modulus 14% low and 20% (32 cases); index 7% high and 11% (18 cases); dielectric constant κ 4% high and 24% (8 cases, and 2 with no value); Tauc gap 22% low and 29% (27 cases). Over amorphous materials of all sorts, they were 1% high and 2% for 50 bond lengths, and 1% high and 13% for 53 coordination numbers. Between like materials the Tauc gap did no better than predicting no change. There were too few cases to judge dielectric constant κ. No formation energy or thermal conductivity was compared.", "properties": {"density": {"bar": "met", "least_change_taken_as_resolved": "10%"}, "Young's modulus": {"bar": "missed, with an error in a change of 20%, against a bar of 13% and 44% for predicting no change", "least_change_taken_as_resolved": "22%"}, "refractive index": {"bar": "missed, with an error in a change of 11%, against a bar of 3.5% and 22% for predicting no change", "least_change_taken_as_resolved": "13%"}, "mean bond length": {"bar": "missed, with an error in a change of 2.7% among films, against a bar of 2% and 22% for predicting no change", "least_change_taken_as_resolved": "4%"}, "mean coordination number": {"bar": "missed, with an error in a change of 13% (15% among films), against a bar of 10% and 69% for predicting no change", "least_change_taken_as_resolved": "17%"}}, "failed": {"Tauc gap, between like materials": "an error in a change of 29%, against a bar of 9% and 24% for predicting no change"}}, "atoms_in_the_cell": {"Ge": 27, "Se": 73}, "density_g_per_cm3": 4.068, "youngs_modulus_gpa": 13.437, "mean_coordination": 2.54, "mean_bond_length_angstrom": 2.374, "formation_energy_ev_per_atom": -0.17, "bulk_modulus_gpa": 9.071, "shear_modulus_gpa": 5.361, "failures": [], "structure_from_the_learned_potential": {"cubic_cell_side_angstrom": 14.727, "positions_angstrom": {"Ge": [[8.738, 7.825, 13.061], [5.936, 7.806, 5.94], [4.698, 5.984, 14.486], [0.609, 2.16, 12.105], [14.113, 5.517, 9.098], [6.373, 10.417, 12.585], [10.818, 6.204, 10.259], [11.088, 11.573, 5.446], [4.324, 12.792, 11.208], [4.277, 8.266, 2.694], [9.847, 3.398, 4.461], [3.173, 14.088, 8.71], [10.35, 14.015, 10.353], [2.501, 4.128, 13.47], [6.492, 1.975, 1.178], [13.761, 9.53, 4.323], [2.582, 8.8, 5.036], [7.66, 13.562, 11.421], [12.891, 12.364, 8.516], [13.446, 8.516, 11.092], [14.723, 14.689, 0.369], [14.512, 11.106, 1.185], [6.227, 13.799, 2.193], [11.678, 9.097, 14.255], [13.917, 1.789, 2.686], [7.77, 10.752, 5.529], [11.032, 5.004, 6.818]], "Se": [[13.228, 5.905, 6.898], [6.615, 8.089, 12.083], [1.361, 4.178, 9.111], [2.17, 13.698, 10.857], [4.574, 0.755, 1.827], [3.274, 10.311, 3.342], [7.085, 3.07, 8.167], [14.63, 10.791, 8.912], [5.044, 12.641, 8.956], [12.477, 4.524, 10.474], [0.509, 8.977, 6.101], [9.976, 9.818, 12.772], [5.697, 11.927, 5.442], [2.748, 14.603, 5.145], [11.528, 8.374, 9.69], [1.72, 13.471, 6.91], [10.571, 2.607, 2.335], [11.771, 9.29, 5.589], [12.787, 13.038, 6.244], [12.613, 3.69, 2.048], [10.976, 11.79, 9.764], [6.932, 5.075, 14.503], [14.277, 1.75, 5.068], [6.797, 13.778, 4.525], [5.962, 4.162, 9.78], [7.809, 8.805, 6.927], [10.381, 12.042, 3.24], [10.141, 5.738, 4.727], [7.527, 11.287, 10.723], [8.277, 14.623, 9.394], [9.639, 5.778, 12.282], [8.473, 7.683, 0.696], [1.836, 2.047, 5.25], [2.782, 6.785, 3.78], [9.658, 13.936, 12.637], [0.495, 7.403, 10.001], [12.85, 14.556, 1.821], [6.303, 2.936, 13.724], [7.409, 11.184, 14.615], [4.041, 10.763, 12.388], [3.716, 1.684, 8.679], [2.886, 1.916, 12.73], [12.513, 11.29, 14.635], [10.928, 2.643, 6.435], [14.317, 10.72, 11.249], [4.575, 5.741, 8.472], [1.218, 1.671, 1.47], [6.445, 7.931, 3.612], [8.702, 10.378, 3.338], [5.502, 11.771, 1.164], [0.407, 2.121, 9.674], [4.116, 9.059, 6.828], [13.159, 7.55, 13.22], [3.223, 4.569, 0.966], [13.703, 8.001, 2.456], [9.248, 12.028, 6.826], [5.353, 1.75, 7.029], [14.25, 11.684, 3.488], [13.774, 14.13, 9.8], [10.766, 7.824, 1.35], [1.314, 12.675, 0.261], [0.683, 8.904, 1.134], [11.944, 0.862, 9.653], [6.983, 3.838, 2.614], [0.196, 4.314, 13.037], [9.411, 5.689, 8.421], [13.817, 0.549, 12.981], [5.696, 14.287, 12.475], [4.52, 8.284, 0.352], [5.513, 5.501, 6.378], [3.761, 5.788, 12.32], [7.602, 2.597, 4.538], [8.077, 0.195, 1.208]]}}, "structure_relaxed_by_dft": {"cubic_cell_side_angstrom": 14.665, "positions_angstrom": {"Ge": [[8.729, 7.76, 13.016], [5.912, 7.752, 5.935], [4.684, 5.951, 14.386], [0.557, 2.141, 12.007], [14.043, 5.51, 9.034], [6.378, 10.361, 12.557], [10.78, 6.173, 10.218], [11.045, 11.577, 5.385], [4.303, 12.735, 11.218], [4.292, 8.246, 2.656], [9.74, 3.339, 4.444], [3.153, 14.055, 8.724], [10.331, 13.926, 10.34], [2.466, 4.109, 13.369], [6.448, 1.955, 1.109], [13.715, 9.501, 4.294], [2.582, 8.786, 4.991], [7.644, 13.5, 11.438], [12.871, 12.295, 8.45], [13.401, 8.505, 11.066], [0.022, 14.637, 0.381], [14.495, 11.07, 1.146], [6.188, 13.734, 2.191], [11.648, 9.098, 14.201], [13.846, 1.825, 2.676], [7.699, 10.719, 5.527], [10.934, 4.998, 6.791]], "Se": [[13.126, 5.914, 6.848], [6.605, 8.035, 12.031], [1.34, 4.16, 9.006], [2.126, 13.598, 10.869], [4.529, 0.76, 1.817], [3.251, 10.294, 3.271], [7.1, 3.057, 8.243], [14.588, 10.693, 8.869], [5.046, 12.629, 8.962], [12.416, 4.457, 10.373], [0.518, 8.935, 6.075], [9.938, 9.773, 12.705], [5.62, 11.903, 5.474], [2.729, 14.544, 5.14], [11.498, 8.328, 9.631], [1.709, 13.423, 6.916], [10.513, 2.499, 2.351], [11.7, 9.282, 5.521], [12.746, 13.037, 6.198], [12.496, 3.672, 1.987], [10.941, 11.716, 9.684], [6.901, 5.012, 14.347], [14.214, 1.881, 5.057], [6.695, 13.759, 4.536], [5.942, 4.16, 9.809], [7.789, 8.774, 6.921], [10.291, 12.039, 3.189], [10.037, 5.692, 4.689], [7.492, 11.242, 10.669], [8.254, 14.582, 9.415], [9.638, 5.722, 12.249], [8.485, 7.611, 0.711], [1.852, 2.072, 5.203], [2.784, 6.767, 3.733], [9.665, 13.821, 12.64], [0.506, 7.357, 10.003], [12.805, 14.489, 1.826], [6.253, 2.866, 13.574], [7.421, 11.083, 14.603], [4.041, 10.692, 12.391], [3.675, 1.708, 8.626], [2.844, 1.893, 12.61], [12.52, 11.295, 14.508], [10.798, 2.622, 6.459], [14.251, 10.715, 11.21], [4.503, 5.713, 8.464], [1.232, 1.697, 1.482], [6.446, 7.894, 3.602], [8.661, 10.335, 3.345], [5.533, 11.632, 1.245], [0.355, 2.111, 9.563], [4.119, 9.082, 6.774], [13.091, 7.507, 13.183], [3.211, 4.54, 0.931], [13.685, 7.95, 2.43], [9.203, 12.02, 6.78], [5.383, 1.697, 7.061], [14.213, 11.646, 3.452], [13.747, 14.016, 9.806], [10.779, 7.816, 1.369], [1.387, 12.655, 0.272], [0.73, 8.863, 1.126], [11.942, 0.84, 9.667], [6.949, 3.849, 2.512], [0.167, 4.307, 12.92], [9.33, 5.68, 8.415], [13.699, 0.572, 12.965], [5.691, 14.181, 12.552], [4.583, 8.251, 0.318], [5.431, 5.461, 6.374], [3.722, 5.782, 12.226], [7.481, 2.593, 4.473], [8.023, 0.155, 1.136]]}}, "run_times": ["melt and quench on a learned NEP in LAMMPS, and an anneal on PET-MAD-S 1.6, 6 runs (100 atoms): 756 to 810 s each on 4 vCPUs (AMD EPYC, Intel Xeon).", "r²SCAN+rVV10 relaxation in VASP, 6 runs (100 atoms): 324 to 1,187 s each on 16 vCPUs (AMD EPYC, Intel Xeon).", "r²SCAN response to a field in VASP, 4 runs (100 atoms): 1,143 to 2,182 s each on 16 vCPUs (AMD EPYC, Intel Xeon).", "r²SCAN+rVV10 force constants in VASP, 4 runs (100 atoms): 451 to 739 s each on 16 vCPUs (AMD EPYC, Intel Xeon).", "r²SCAN+rVV10 elastic constants in VASP, 6 runs (100 atoms): 774 to 1,617 s each on 16 vCPUs (AMD EPYC, Intel Xeon).", "HSE06 levels in VASP, 4 runs (100 atoms): 149 to 304 s each on 16 vCPUs (AMD EPYC, Intel Xeon).", "r²SCAN optical spectrum in VASP, 4 runs (100 atoms): 479 to 614 s each on 16 vCPUs (AMD EPYC, Intel Xeon)."]}